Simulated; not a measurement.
{"formula": "Ba2Ru2Si2C", "space_group": "C2/m", "property": "plasma frequency and Fermi velocity", "method": {"name": "r²SCAN", "program": "The DFT code and BoltzTraP2 26.3.1", "known_error": "In our tests on 28 metals, its plasma frequencies missed the measured ones by 13% in the median and were mostly too high, most of all in the magnets Fe and FeSn, at 1.7 and 2.6 times the measured."}, "notes": ["BoltzTraP2 interpolated the bands from 357 irreducible k-points. The sums over the Fermi surface are at 300 K, without spin–orbit coupling. The plasma frequency is Drude's, unscreened. All electrons are taken to have one mean free path λ, which isn't calculated. Correlations that make electrons heavier are left out."], "values": {"plasma_frequency_eV": 3.15, "rms_fermi_velocity_1e5_m_per_s": 5.12, "resistivity_times_mean_free_path_1e-16_ohm_m2": 26.4, "lowest_plasma_frequency_eV": 2.06, "highest_plasma_frequency_eV": 4.12, "resistivity_times_mean_free_path_along_best_axis_1e-16_ohm_m2": 16.5, "resistivity_times_mean_free_path_along_worst_axis_1e-16_ohm_m2": 53.0}, "structure": {"cell": {"a": 11.604, "b": 4.19, "c": 7.835, "beta": 124.46}, "sites": [["Ba", "4i", 0.4396, 0, 0.6796], ["Ru", "4i", 0.1821, 0, 0.0661], ["Si", "4i", 0.2093, 0, 0.7866], ["C", "2a", 0, 0, 0]], "relaxed_in": "r²SCAN", "starting_structure": "a calculated one from the Alexandria database"}, "ground_state": {"method": "r²SCAN", "program": "dft", "energy_above_hull_meV_per_atom": 58, "magnetic_order": "none"}, "notes_on_the_results": {"notes": ["The plasma frequency is 4.12 eV along b, 2.93 at 8° from the normal to the bc plane and 2.06 at 8° from c, with a root mean square of 3.15. On their own k-mesh, these sums have 0.33 states per eV and atom at the Fermi level.", "The resistivity times λ is 16.5 × 10⁻¹⁶ Ω m² along b, 29.5 at 5° from the normal to the bc plane and 53.0 at 5° from c, with a harmonic mean of 26.4."]}, "run_times": {"this_property": ["r²SCAN single point with band energies, 3 runs (7 atoms, 288 k-points): from 9 s (bands at 128 k-points) to 11 s (bands at 320 k-points) on 16 vCPUs (Intel Xeon), summing to 30 s.", "BoltzTraP2, band interpolation and Boltzmann transport, 2 runs (7 atoms, 4 bands): 4 s (128 irreducible k-points) and 4 s (357 irreducible k-points) on 4 vCPUs (Intel Xeon).", "Together these used 8.5 vCPU-minutes."]}}